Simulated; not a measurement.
{"material": "amorphous Si₀.₇Al₀.₃O₀.₇₄N₀.₇₄ on monolayer MoS₂", "family": "amorphous insulators on monolayer channels", "design": {"channel": "MoS2", "host": "Si", "guest": "Al", "share": 0.3, "nitrogen": 0.5}, "what": "one periodic stack of amorphous Si₀.₇Al₀.₃O₀.₇₄N₀.₇₄ and monolayer MoS₂, with two interfaces", "formula": "Al17Mo12H8N43O43S24Si39", "method": "A stack is periodic, with one perfect trigonal prismatic sheet of 12 formula units between the two faces of a film of the insulator. The film was melted and quenched alone by the learned potential PET-MAD, with every mass set to 25 u, and four hydrogens on each face, which extra anions balance (two H₂O in an oxide). Restraints kept it within 21 Å, the anions apart, and each hydrogen on an anion near its face. That potential, with D3's dispersion, laid the sheet on the film and set the stack's height. Then r²SCAN+rVV10 relaxed its atoms for up to about eight steps at Γ, and r²SCAN at one other k-point lined up the sheet and the film's middle by the potentials at their atoms. The insulator's edges are medians over 6 cells of the glass alone, which PET-MAD quenched and r²SCAN relaxed. They are from PBE0 with 1/ε∞ of exact exchange, in one snapshot of PET-MAD's zero-point and 300 K vibrations. The sheet is cut from the 2H crystal, as r²SCAN+rVV10 relaxes that. Its edges are the free sheet's in HSE06, each moved as spin–orbit coupling moves r²SCAN's. The code is our DFT code, but for the crystal, the spin–orbit shifts and the glass's ε∞, which are VASP's.", "check_against_measurements": {"summary": "This method failed its check, against 20 barriers for holes by photoemission on MoS₂ and WS₂ of one or more layers. A change of insulator was 1.31 eV off (root mean square), where 0.5 was allowed and predicting no change gives 1.28. The values were 1.0 eV off, and the worst, one each of TiO₂ and ZnO, 2.5 eV. Three changes of channel on silica were 0.95 eV off, against 0.57. Six conduction edges by internal photoemission were from 0.4 eV too low to 1.4 eV too high. These figures are from before hydrogen was tethered to the anions in the melt. The channel's gap, which the barrier for electrons subtracts, is unchecked, as are the density, the permittivity and the bonds.", "properties": {}}, "caveats": ["The barriers rest on the dipoles of the film's faces, which the potential and the assumed amount of hydrogen set, and the standard errors leave that out. The potential feels no long-range field, and nothing keeps a film unpolarised. So a stack's barriers are for the film's middle, between faces whose own can differ by 2 eV. An insulator that is grown on a sheet may meet it quite differently, and its screening of the sheet's gap isn't included.", "A stack has a gap if r²SCAN gives it over 0.3 eV at its one k-point. The others are averaged in, and the mean is unsound if they are the majority.", "By our own rule, a cell is partly crystallised if its cations' strongest Bragg peak is over half a perfect crystal's. Glassy ones have 0.15 to 0.4 of it, and some lie between.", "The hybrid's gaps of these glasses can miss those of real films by about 2 eV either way. Silica's is 9.9 eV against a measured 8.9 (Afanas'ev and Stesmans, 2000).", "The quick quench leaves defects in some films, such as molecules of water, or silicon with under four anions."], "against_photoemission": "This very pair wasn't compared. In the check's SiO₂ on monolayer MoS₂, the insulator's conduction edge over the channel's valence edge is 1.41 eV above one group's measured value. In the check's SiO₂ on multilayer MoS₂, the insulator's conduction edge over the channel's valence edge is 0.97 eV above one group's measured value. Nitrogen moves the valence edge, and this design may miss by another amount.", "this_stack": {"electron_barrier_ev": 3.061, "hole_barrier_ev": 0.812, "r2scan_gap_at_one_k_point_ev": 1.032}, "mean_of_all_stacks": {"electron_barrier_ev": 2.565, "hole_barrier_ev": 1.308, "percent_with_a_gap": 75.0}, "partly_crystallised": false, "strongest_bragg_peak_of_the_cations": 0.183, "closest_pair_across_without_hydrogen": {"atoms": "S–N", "angstrom": 3.2}, "hydrogens_on_no_anion": 0, "oxygens_with_two_or_more_hydrogens": 0, "silicons_with_under_four_anions": 1, "quench_ps": 14.7, "structure_from_learned_potential": {"lattice_angstrom": [[11.0, 0.0, 0.0], [-5.5, 9.526, 0.0], [0.0, 0.0, 27.071]], "sites_fractional": [["Mo", 0.1564, 0.6643, 0.0527], ["S", 0.8233, 0.3313, 0.9942], ["S", 0.8215, 0.3308, 0.1075], ["Mo", 0.3238, 0.998, 0.053], ["S", 0.991, 0.6661, 0.995], ["S", 0.9892, 0.6632, 0.11], ["Mo", 0.1556, 0.1637, 0.0542], ["S", 0.8238, 0.8308, 0.9959], ["S", 0.8234, 0.8312, 0.1106], ["Mo", 0.3225, 0.4975, 0.0537], ["S", 0.9907, 0.1636, 0.9957], ["S", 0.9886, 0.1654, 0.1106], ["Mo", 0.49, 0.8308, 0.0528], ["S", 0.1575, 0.4983, 0.9954], ["S", 0.1547, 0.4977, 0.1103], ["Mo", 0.4896, 0.3309, 0.0533], ["S", 0.1566, 0.9984, 0.9962], ["S", 0.1572, 0.9971, 0.1111], ["Mo", 0.6564, 0.664, 0.0531], ["S", 0.3197, 0.3295, 0.9975], ["S", 0.3237, 0.3315, 0.1115], ["Mo", 0.8232, 0.9977, 0.053], ["S", 0.4892, 0.6632, 0.9958], ["S", 0.4903, 0.6652, 0.1106], ["Mo", 0.6553, 0.1636, 0.0516], ["S", 0.3236, 0.8314, 0.9954], ["S", 0.3235, 0.831, 0.1102], ["Mo", 0.8229, 0.4984, 0.0517], ["S", 0.4884, 0.1647, 0.9951], ["S", 0.4908, 0.1643, 0.1101], ["Mo", 0.9901, 0.8308, 0.0532], ["S", 0.6555, 0.4981, 0.9954], ["S", 0.6576, 0.4979, 0.1101], ["Mo", 0.9899, 0.331, 0.0521], ["S", 0.6567, 0.9964, 0.995], ["S", 0.6562, 0.9988, 0.1099], ["N", 0.1862, 0.7466, 0.3721], ["N", 0.5088, 0.1729, 0.853], ["O", 0.5863, 0.1858, 0.7022], ["O", 0.9727, 0.0371, 0.5753], ["Al", 0.2153, 0.0937, 0.6942], ["N", 0.745, 0.2827, 0.7921], ["Al", 0.8481, 0.0826, 0.5655], ["O", 0.0708, 0.4516, 0.5271], ["Si", 0.7387, 0.2382, 0.7317], ["O", 0.6917, 0.4428, 0.8639], ["O", 0.567, 0.1125, 0.3567], ["O", 0.6363, 0.1037, 0.2648], ["N", 0.7959, 0.6989, 0.6776], ["Al", 0.8573, 0.5939, 0.7194], ["Si", 0.6515, 0.9989, 0.4987], ["Si", 0.4652, 0.2967, 0.267], ["Al", 0.1622, 0.5321, 0.4739], ["N", 0.7451, 0.5765, 0.3708], ["Si", 0.9632, 0.8223, 0.667], ["O", 0.2757, 0.4308, 0.7493], ["Al", 0.6639, 0.3428, 0.6537], ["O", 0.1133, 0.4968, 0.4134], ["O", 0.2212, 0.4718, 0.6092], ["O", 0.464, 0.512, 0.4003], ["O", 0.2854, 0.5848, 0.3323], ["O", 0.3032, 0.9014, 0.7557], ["Al", 0.261, 0.0798, 0.4452], ["O", 0.438, 0.3762, 0.8055], ["N", 0.4981, 0.6612, 0.6452], ["N", 0.4306, 0.8664, 0.3165], ["Si", 0.7107, 0.2962, 0.2568], ["N", 0.4949, 0.8143, 0.7363], ["Si", 0.4191, 0.4931, 0.8477], ["Si", 0.4011, 0.8477, 0.781], ["Si", 0.1133, 0.7564, 0.4286], ["Al", 0.911, 0.0213, 0.7336], ["O", 0.0608, 0.1695, 0.7579], ["N", 0.6692, 0.0598, 0.4389], ["O", 0.0251, 0.4842, 0.3249], ["Si", 0.3406, 0.39, 0.5182], ["N", 0.4463, 0.7481, 0.406], ["O", 0.9955, 0.0076, 0.2962], ["N", 0.2572, 0.2146, 0.3986], ["O", 0.0397, 0.8353, 0.6139], ["Si", 0.6557, 0.9417, 0.7583], ["Si", 0.8109, 0.6414, 0.4297], ["O", 0.5721, 0.6969, 0.4818], ["Si", 0.3242, 0.798, 0.5337], ["Si", 0.5946, 0.0138, 0.3201], ["N", 0.3082, 0.481, 0.4679], ["O", 0.2825, 0.022, 0.343], ["N", 0.5197, 0.368, 0.3278], ["O", 0.2293, 0.0959, 0.5862], ["Si", 0.3881, 0.5833, 0.5954], ["O", 0.1738, 0.8587, 0.2771], ["N", 0.9273, 0.0468, 0.4202], ["N", 0.4375, 0.3902, 0.8917], ["O", 0.6755, 0.5388, 0.4624], ["O", 0.2817, 0.7143, 0.6753], ["Si", 0.1522, 0.5751, 0.3617], ["Al", 0.5812, 0.5595, 0.3467], ["N", 0.2956, 0.1938, 0.2758], ["Al", 0.9284, 0.3594, 0.653], ["O", 0.4792, 0.8959, 0.5016], ["Si", 0.4569, 0.6286, 0.4407], ["O", 0.7187, 0.1357, 0.5394], ["Si", 0.3386, 0.3631, 0.4284], ["Si", 0.8978, 0.3411, 0.8274], ["Al", 0.4785, 0.053, 0.6552], ["O", 0.1028, 0.9012, 0.4211], ["O", 0.7882, 0.9966, 0.2435], ["Si", 0.4368, 0.7238, 0.3423], ["N", 0.4098, 0.3176, 0.4777], ["O", 0.9601, 0.2588, 0.5987], ["Al", 0.3933, 0.86, 0.4403], ["N", 0.5639, 0.6432, 0.8258], ["Si", 0.9033, 0.3244, 0.3328], ["Al", 0.8402, 0.5463, 0.8304], ["O", 0.0453, 0.3522, 0.6946], ["Si", 0.6175, 0.6024, 0.6682], ["N", 0.6096, 0.4691, 0.6317], ["N", 0.0237, 0.9837, 0.6924], ["N", 0.285, 0.9875, 0.6641], ["Si", 0.5898, 0.3744, 0.474], ["O", 0.0321, 0.7323, 0.7009], ["N", 0.9814, 0.5132, 0.8468], ["Si", 0.5293, 0.3365, 0.8565], ["N", 0.7393, 0.0041, 0.3395], ["Si", 0.6135, 0.5011, 0.5698], ["Si", 0.6811, 0.6798, 0.7747], ["O", 0.275, 0.4913, 0.8556], ["N", 0.8085, 0.6312, 0.7807], ["Si", 0.8123, 0.0847, 0.3996], ["O", 0.294, 0.7182, 0.8151], ["Si", 0.7277, 0.7706, 0.508], ["N", 0.8506, 0.3412, 0.2209], ["Si", 0.4511, 0.776, 0.6755], ["N", 0.8234, 0.4057, 0.7011], ["Si", 0.408, 0.402, 0.7446], ["O", 0.9418, 0.2274, 0.2965], ["Si", 0.5655, 0.1303, 0.4167], ["Al", 0.6804, 0.2617, 0.566], ["Si", 0.9848, 0.9563, 0.4499], ["N", 0.7413, 0.9286, 0.5243], ["Al", 0.2189, 0.8185, 0.7005], ["N", 0.2875, 0.887, 0.5697], ["Si", 0.2695, 0.8717, 0.3253], ["N", 0.6344, 0.3767, 0.5339], ["N", 0.7589, 0.3426, 0.3179], ["N", 0.7562, 0.8622, 0.7643], ["N", 0.1201, 0.0399, 0.4915], ["O", 0.7222, 0.6678, 0.5529], ["Al", 0.3387, 0.2052, 0.3438], ["O", 0.8763, 0.2544, 0.3868], ["N", 0.2242, 0.733, 0.4746], ["O", 0.5533, 0.189, 0.6123], ["O", 0.3493, 0.2575, 0.7139], ["N", 0.4006, 0.0321, 0.4378], ["Al", 0.1657, 0.5519, 0.8311], ["N", 0.6269, 0.3082, 0.4201], ["O", 0.9534, 0.6291, 0.4359], ["Si", 0.106, 0.3681, 0.5687], ["Si", 0.6416, 0.1413, 0.8323], ["O", 0.809, 0.365, 0.6099], ["Si", 0.1051, 0.3276, 0.7453], ["N", 0.5855, 0.313, 0.2296], ["N", 0.4513, 0.4933, 0.5612], ["O", 0.526, 0.9258, 0.646], ["O", 0.3616, 0.6817, 0.5553], ["O", 0.5529, 0.6867, 0.3218], ["O", 0.0468, 0.3786, 0.7942], ["Si", 0.6775, 0.3969, 0.3605], ["N", 0.5648, 0.9765, 0.8071], ["Al", 0.1545, 0.0092, 0.2856], ["N", 0.1777, 0.2811, 0.54], ["Si", 0.2087, 0.944, 0.6046], ["N", 0.5612, 0.5499, 0.7287], ["N", 0.7756, 0.0985, 0.7284], ["N", 0.8461, 0.791, 0.4618], ["Si", 0.8779, 0.055, 0.2961], ["Si", 0.1209, 0.1052, 0.5476], ["N", 0.7993, 0.1975, 0.8648], ["H", 0.9417, 0.3487, 0.2315], ["H", 0.6855, 0.0678, 0.2431], ["H", 0.8584, 0.3917, 0.189], ["H", 0.8327, 0.9829, 0.2152], ["H", 0.8183, 0.1724, 0.8986], ["H", 0.4109, 0.0886, 0.8553], ["H", 0.5734, 0.7336, 0.8393], ["H", 0.4687, 0.4222, 0.9266]]}, "structure_after_r2scan": {"lattice_angstrom": [[11.0, 0.0, 0.0], [-5.5, 9.526, 0.0], [0.0, 0.0, 27.071]], "sites_fractional": [["Mo", 0.1007, 0.7013, 0.0538], ["S", 0.7669, 0.3678, 0.9957], ["S", 0.7667, 0.369, 0.1106], ["Mo", 0.2672, 0.0345, 0.0539], ["S", 0.9345, 0.7019, 0.996], ["S", 0.9341, 0.7011, 0.1115], ["Mo", 0.101, 0.2013, 0.054], ["S", 0.7671, 0.8681, 0.9966], ["S", 0.7679, 0.8685, 0.112], ["Mo", 0.2673, 0.5346, 0.0542], ["S", 0.9341, 0.2011, 0.9963], ["S", 0.9345, 0.2017, 0.1114], ["Mo", 0.4341, 0.8681, 0.0541], ["S", 0.1011, 0.5347, 0.9961], ["S", 0.0999, 0.5345, 0.1116], ["Mo", 0.434, 0.3681, 0.0541], ["S", 0.1007, 0.0346, 0.9962], ["S", 0.1008, 0.0346, 0.1118], ["Mo", 0.6006, 0.7018, 0.0544], ["S", 0.267, 0.3685, 0.9964], ["S", 0.2674, 0.3678, 0.1119], ["Mo", 0.7673, 0.035, 0.0542], ["S", 0.4341, 0.7011, 0.9965], ["S", 0.4337, 0.7015, 0.112], ["Mo", 0.6004, 0.2014, 0.0539], ["S", 0.2677, 0.8679, 0.9962], ["S", 0.2672, 0.8678, 0.1116], ["Mo", 0.7677, 0.5353, 0.0536], ["S", 0.4338, 0.201, 0.9965], ["S", 0.4336, 0.2011, 0.1117], ["Mo", 0.9342, 0.8681, 0.054], ["S", 0.6015, 0.5366, 0.9968], ["S", 0.6011, 0.5347, 0.1118], ["Mo", 0.9338, 0.3681, 0.0536], ["S", 0.6007, 0.0347, 0.9963], ["S", 0.6008, 0.0353, 0.1119], ["N", 0.2008, 0.7379, 0.3713], ["N", 0.5189, 0.1631, 0.8545], ["O", 0.5998, 0.1785, 0.7021], ["O", 0.9875, 0.0291, 0.5745], ["Al", 0.2271, 0.0856, 0.6938], ["N", 0.7548, 0.2748, 0.7927], ["Al", 0.863, 0.0749, 0.5655], ["O", 0.0865, 0.4435, 0.5265], ["Si", 0.751, 0.2296, 0.7321], ["O", 0.6973, 0.4349, 0.8657], ["O", 0.5824, 0.104, 0.3557], ["O", 0.6494, 0.0947, 0.2635], ["N", 0.8087, 0.691, 0.6783], ["Al", 0.8699, 0.5857, 0.72], ["Si", 0.6673, 0.9912, 0.4983], ["Si", 0.4816, 0.2887, 0.2666], ["Al", 0.1773, 0.5238, 0.4734], ["N", 0.7611, 0.5688, 0.37], ["Si", 0.9761, 0.8144, 0.6675], ["O", 0.2867, 0.4213, 0.7507], ["Al", 0.6787, 0.3341, 0.6539], ["O", 0.1287, 0.488, 0.4128], ["O", 0.2362, 0.4637, 0.6088], ["O", 0.4803, 0.505, 0.3995], ["O", 0.2997, 0.5758, 0.3317], ["O", 0.3166, 0.8937, 0.7556], ["Al", 0.2786, 0.0747, 0.445], ["O", 0.4487, 0.3665, 0.8058], ["N", 0.5117, 0.6535, 0.6453], ["N", 0.4451, 0.8573, 0.3152], ["Si", 0.7246, 0.2855, 0.2552], ["N", 0.5071, 0.8046, 0.7371], ["Si", 0.4253, 0.4812, 0.8477], ["Si", 0.4127, 0.8384, 0.7814], ["Si", 0.129, 0.7487, 0.4281], ["Al", 0.9235, 0.0116, 0.735], ["O", 0.0716, 0.1599, 0.7602], ["N", 0.6849, 0.051, 0.4381], ["O", 0.0397, 0.4756, 0.3243], ["Si", 0.3563, 0.3821, 0.518], ["N", 0.4624, 0.7413, 0.4052], ["O", 0.0103, 0.9987, 0.2945], ["N", 0.2733, 0.2074, 0.3976], ["O", 0.0529, 0.8265, 0.6143], ["Si", 0.6676, 0.9325, 0.7592], ["Si", 0.827, 0.634, 0.4289], ["O", 0.5879, 0.6887, 0.4808], ["Si", 0.3386, 0.7903, 0.5336], ["Si", 0.6091, 0.0046, 0.3193], ["N", 0.3243, 0.4736, 0.4672], ["O", 0.296, 0.0125, 0.3418], ["N", 0.5358, 0.3601, 0.3271], ["O", 0.2432, 0.0878, 0.5859], ["Si", 0.403, 0.5759, 0.5952], ["O", 0.1882, 0.8495, 0.2759], ["N", 0.9447, 0.0379, 0.4177], ["N", 0.4369, 0.373, 0.8916], ["O", 0.6922, 0.5313, 0.4616], ["O", 0.2937, 0.7054, 0.6756], ["Si", 0.1667, 0.5664, 0.3612], ["Al", 0.5976, 0.5524, 0.346], ["N", 0.3125, 0.184, 0.2747], ["Al", 0.9438, 0.3532, 0.6535], ["O", 0.4946, 0.889, 0.5015], ["Si", 0.4721, 0.6211, 0.4401], ["O", 0.7334, 0.1277, 0.539], ["Si", 0.3546, 0.3556, 0.4278], ["Si", 0.9085, 0.3322, 0.8274], ["Al", 0.4916, 0.0457, 0.6553], ["O", 0.1181, 0.8932, 0.4203], ["O", 0.8046, 0.9921, 0.2417], ["Si", 0.4513, 0.7151, 0.3416], ["N", 0.4259, 0.3103, 0.477], ["O", 0.9754, 0.2507, 0.5984], ["Al", 0.4103, 0.8539, 0.4399], ["N", 0.5715, 0.6313, 0.8263], ["Si", 0.918, 0.3155, 0.3314], ["Al", 0.8463, 0.5333, 0.8316], ["O", 0.0587, 0.3407, 0.6946], ["Si", 0.6307, 0.5937, 0.6685], ["N", 0.6239, 0.4608, 0.6317], ["N", 0.036, 0.976, 0.6928], ["N", 0.2977, 0.9794, 0.664], ["Si", 0.6066, 0.3673, 0.4737], ["O", 0.0448, 0.7248, 0.7016], ["N", 0.9898, 0.503, 0.8477], ["Si", 0.5357, 0.3254, 0.8572], ["N", 0.7548, 0.9968, 0.3382], ["Si", 0.6287, 0.4938, 0.5699], ["Si", 0.692, 0.6698, 0.7754], ["O", 0.2826, 0.4822, 0.8564], ["N", 0.8181, 0.6195, 0.7814], ["Si", 0.8281, 0.0759, 0.3987], ["O", 0.3038, 0.7092, 0.8153], ["Si", 0.743, 0.763, 0.5075], ["N", 0.8603, 0.3203, 0.2173], ["Si", 0.4633, 0.7673, 0.6761], ["N", 0.8388, 0.3978, 0.7014], ["Si", 0.4193, 0.3934, 0.7448], ["O", 0.9565, 0.2185, 0.2949], ["Si", 0.5825, 0.1233, 0.4159], ["Al", 0.6948, 0.2536, 0.566], ["Si", 0.0014, 0.9478, 0.4489], ["N", 0.7571, 0.9212, 0.5236], ["Al", 0.2317, 0.8104, 0.7008], ["N", 0.3013, 0.8806, 0.5688], ["Si", 0.2837, 0.8622, 0.3243], ["N", 0.65, 0.3698, 0.5337], ["N", 0.774, 0.3342, 0.3161], ["N", 0.7679, 0.8531, 0.7657], ["N", 0.1357, 0.0323, 0.4908], ["O", 0.7374, 0.6604, 0.5525], ["Al", 0.3542, 0.1963, 0.3432], ["O", 0.8911, 0.2453, 0.3854], ["N", 0.2398, 0.7258, 0.4739], ["O", 0.5675, 0.1804, 0.612], ["O", 0.3597, 0.2492, 0.7137], ["N", 0.4173, 0.0258, 0.4369], ["Al", 0.1744, 0.5435, 0.8314], ["N", 0.6442, 0.3012, 0.4192], ["O", 0.9691, 0.6211, 0.435], ["Si", 0.121, 0.3599, 0.5683], ["Si", 0.6521, 0.1326, 0.8328], ["O", 0.8229, 0.3555, 0.6103], ["Si", 0.1162, 0.3172, 0.7461], ["N", 0.6029, 0.3093, 0.2285], ["N", 0.4665, 0.4863, 0.5609], ["O", 0.5385, 0.9179, 0.6471], ["O", 0.3762, 0.674, 0.5548], ["O", 0.5668, 0.6777, 0.3205], ["O", 0.0568, 0.3711, 0.7938], ["Si", 0.6946, 0.3895, 0.3597], ["N", 0.5754, 0.968, 0.8075], ["Al", 0.1701, 0.0002, 0.2855], ["N", 0.1926, 0.2733, 0.5391], ["Si", 0.2216, 0.9356, 0.6045], ["N", 0.5727, 0.5405, 0.729], ["N", 0.7874, 0.0897, 0.7296], ["N", 0.8617, 0.7832, 0.4612], ["Si", 0.8923, 0.0459, 0.2949], ["Si", 0.1358, 0.0972, 0.547], ["N", 0.8107, 0.188, 0.8648], ["H", 0.9441, 0.3136, 0.2286], ["H", 0.6966, 0.0579, 0.2413], ["H", 0.8864, 0.397, 0.1922], ["H", 0.8319, 0.95, 0.2161], ["H", 0.833, 0.1604, 0.8976], ["H", 0.4211, 0.0781, 0.8546], ["H", 0.5811, 0.7219, 0.8398], ["H", 0.456, 0.3972, 0.9277]]}, "definitions": "The barrier for holes is the channel's valence edge less the insulator's, and that for electrons is the insulator's conduction edge less the channel's. By our own rule, the glass's valence edge passes over one filled level for every 20 anions, which in oxides usually puts it 0.2 to 0.7 eV under the highest, and with nitrogen can put it further. Its conduction edge passes over up to as many empty levels that are spread over fewer than ten atoms.", "run_times": ["r²SCAN and HSE06 on the channel in our DFT code, 2 runs (3 to 12 atoms): 8 to 30 s each on 16 vCPUs (AMD EPYC, Intel Xeon).", "melt, quench and vibrations of the glass with PET-MAD, 6 runs (124 atoms): 2,562 to 3,800 s each on 4 vCPUs (AMD EPYC).", "r²SCAN relaxation of the glass in our DFT code, 6 runs (124 atoms): 82 to 322 s each on 16 vCPUs (AMD EPYC, Intel Xeon).", "levels of the glass in our DFT code, once with HSE06 and twice with dielectric-dependent PBE0, 6 runs (124 atoms): 240 to 288 s each on 16 vCPUs (AMD EPYC).", "melt and quench of the film with PET-MAD, 16 runs (150 atoms): 2,241 to 3,450 s each on 4 vCPUs (AMD EPYC).", "relaxation of the sheet on the film with PET-MAD and D3, 16 runs (186 atoms): 435 to 943 s each on 4 vCPUs (AMD EPYC).", "r²SCAN+rVV10 relaxation of the stack in our DFT code, 16 runs (186 atoms): 49 to 140 s each on 16 vCPUs (AMD EPYC, Intel Xeon)."]}